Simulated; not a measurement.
{"formula": "SrMg2Ga2N4", "space_group": "Cm", "property": "shifts of the vibrations at Γ with pressure", "method": {"name": "harmonic modes at Γ, from force constants by perturbation theory in r²SCAN, in cells with 2% less and more volume, with the shape and atoms relaxed", "program": "The DFT code, with our own scripts for the modes and their slopes", "known_error": "In our tests on 14 insulators without moments, half of 62 measured slopes, all under 10 cm⁻¹ per GPa, were met within 0.4, and nine in ten within 1.1."}, "notes": ["A Grüneisen parameter is −d ln ν/d ln V, and a slope is that times the frequency over the bulk modulus, both at zero pressure and 0 K.", "In our tests, two codes' Grüneisen parameters differed by up to 0.15 for lines above 170 cm⁻¹, and mostly by up to 0.4 for those from 90 to 150, and none under 90 was compared. For a line near 90 cm⁻¹ that pressure softens fast, they were −5.9 and −4.4.", "Polar modes are taken at their transverse frequencies.", "The cell's angles change too, so the axes' changes needn't add up to the volume's.", "The remaining notes are on the crystal's structure and ground state.", "The gap in r²SCAN is typically 20 to 30% too narrow, by our tests."], "structure": {"cell": {"a": 11.745, "b": 3.339, "c": 8.31, "beta": 134.86}, "sites": [["Sr", "2a", 0, 0, 0], ["Mg", "2a", 0.1823, 0, 0.5488], ["Mg", "2a", 0.6424, 0, 0.8178], ["Ga", "2a", 0.3727, 0, 0.1779], ["Ga", "2a", 0.8181, 0, 0.4563], ["N", "2a", 0.2605, 0, 0.8577], ["N", "2a", 0.4048, 0, 0.6373], ["N", "2a", 0.5976, 0, 0.3474], ["N", "2a", 0.785, 0, 0.1925]], "relaxed_in": "r²SCAN", "starting_structure": "a calculated one from the Materials Project"}, "values": {"highest_mode_slope_cm-1_per_GPa": 7.4, "highest_mode_gruneisen_parameter": 1.32, "least_gruneisen_parameter_of_modes_from_50_cm-1": 0.2, "modes": [{"frequency_cm-1": 88, "symmetry": "A″", "allowed_in": "Raman and infrared", "gruneisen_parameter": 2.9, "slope_cm-1_per_GPa": 2.0, "kinetic_energy_and_motion": "Sr 73%, Ga 17%"}, {"frequency_cm-1": 119, "symmetry": "A′", "allowed_in": "Raman and infrared", "gruneisen_parameter": 2.6, "slope_cm-1_per_GPa": 2.4, "kinetic_energy_and_motion": "Sr 60%, Ga 19%"}, {"frequency_cm-1": 133, "symmetry": "A′", "allowed_in": "Raman and infrared", "gruneisen_parameter": 2.2, "slope_cm-1_per_GPa": 2.2, "kinetic_energy_and_motion": "Sr 65%, Ga 25%"}, {"frequency_cm-1": 165, "symmetry": "A″", "allowed_in": "Raman and infrared", "gruneisen_parameter": 0.2, "slope_cm-1_per_GPa": 0.2, "kinetic_energy_and_motion": "Ga 83%"}, {"frequency_cm-1": 169, "symmetry": "A′", "allowed_in": "Raman and infrared", "gruneisen_parameter": 0.5, "slope_cm-1_per_GPa": 0.6, "kinetic_energy_and_motion": "Ga 44%, N 33%, Mg 18%"}, {"frequency_cm-1": 217, "symmetry": "A′", "allowed_in": "Raman and infrared", "gruneisen_parameter": 1.12, "slope_cm-1_per_GPa": 1.9, "kinetic_energy_and_motion": "Ga 68%, Mg 21%"}, {"frequency_cm-1": 239, "symmetry": "A″", "allowed_in": "Raman and infrared", "gruneisen_parameter": 0.47, "slope_cm-1_per_GPa": 0.9, "kinetic_energy_and_motion": "Mg 47%, Ga 28%, N 25%"}, {"frequency_cm-1": 253, "symmetry": "A′", "allowed_in": "Raman and infrared", "gruneisen_parameter": 1.33, "slope_cm-1_per_GPa": 2.6, "kinetic_energy_and_motion": "Mg 46%, Ga 28%, N 22%"}, {"frequency_cm-1": 254, "symmetry": "A″", "allowed_in": "Raman and infrared", "gruneisen_parameter": 0.43, "slope_cm-1_per_GPa": 0.8, "kinetic_energy_and_motion": "Mg 59%, N 32%"}, {"frequency_cm-1": 291, "symmetry": "A′", "allowed_in": "Raman and infrared", "gruneisen_parameter": 1.02, "slope_cm-1_per_GPa": 2.3, "kinetic_energy_and_motion": "Ga 49%, N 34%"}, {"frequency_cm-1": 307, "symmetry": "A′", "allowed_in": "Raman and infrared", "gruneisen_parameter": 0.8, "slope_cm-1_per_GPa": 1.9, "kinetic_energy_and_motion": "Mg 58%, N 33%"}, {"frequency_cm-1": 327, "symmetry": "A′", "allowed_in": "Raman and infrared", "gruneisen_parameter": 1.04, "slope_cm-1_per_GPa": 2.6, "kinetic_energy_and_motion": "Mg 72%, N 16%"}, {"frequency_cm-1": 388, "symmetry": "A′", "allowed_in": "Raman and infrared", "gruneisen_parameter": 1.01, "slope_cm-1_per_GPa": 3.0, "kinetic_energy_and_motion": "N 50%, Ga 37%"}, {"frequency_cm-1": 450, "symmetry": "A′", "allowed_in": "Raman and infrared", "gruneisen_parameter": 1.11, "slope_cm-1_per_GPa": 3.9, "kinetic_energy_and_motion": "N 76%"}, {"frequency_cm-1": 463, "symmetry": "A″", "allowed_in": "Raman and infrared", "gruneisen_parameter": 1.61, "slope_cm-1_per_GPa": 5.8, "kinetic_energy_and_motion": "N 87%; stretches Ga–N"}, {"frequency_cm-1": 475, "symmetry": "A′", "allowed_in": "Raman and infrared", "gruneisen_parameter": 1.29, "slope_cm-1_per_GPa": 4.8, "kinetic_energy_and_motion": "Mg 52%, N 47%; stretches Mg–N"}, {"frequency_cm-1": 499, "symmetry": "A″", "allowed_in": "Raman and infrared", "gruneisen_parameter": 1.67, "slope_cm-1_per_GPa": 6.4, "kinetic_energy_and_motion": "N 88%; stretches Ga–N"}, {"frequency_cm-1": 502, "symmetry": "A′", "allowed_in": "Raman and infrared", "gruneisen_parameter": 1.07, "slope_cm-1_per_GPa": 4.1, "kinetic_energy_and_motion": "N 69%, Mg 29%; stretches Mg–N"}, {"frequency_cm-1": 528, "symmetry": "A″", "allowed_in": "Raman and infrared", "gruneisen_parameter": 1.57, "slope_cm-1_per_GPa": 6.4, "kinetic_energy_and_motion": "N 66%, Mg 34%; stretches Mg–N"}, {"frequency_cm-1": 553, "symmetry": "A″", "allowed_in": "Raman and infrared", "gruneisen_parameter": 1.59, "slope_cm-1_per_GPa": 6.8, "kinetic_energy_and_motion": "N 67%, Mg 33%; stretches Mg–N"}, {"frequency_cm-1": 593, "symmetry": "A′", "allowed_in": "Raman and infrared", "gruneisen_parameter": 1.58, "slope_cm-1_per_GPa": 7.2, "kinetic_energy_and_motion": "N 82%, Mg 15%; stretches Mg–N"}, {"frequency_cm-1": 612, "symmetry": "A′", "allowed_in": "Raman and infrared", "gruneisen_parameter": 1.34, "slope_cm-1_per_GPa": 6.3, "kinetic_energy_and_motion": "N 93%; stretches Ga–N"}, {"frequency_cm-1": 659, "symmetry": "A′", "allowed_in": "Raman and infrared", "gruneisen_parameter": 1.56, "slope_cm-1_per_GPa": 7.9, "kinetic_energy_and_motion": "N 89%; stretches Ga–N and Mg–N"}, {"frequency_cm-1": 724, "symmetry": "A′", "allowed_in": "Raman and infrared", "gruneisen_parameter": 1.32, "slope_cm-1_per_GPa": 7.4, "kinetic_energy_and_motion": "N 95%; stretches Ga–N"}], "bulk_modulus_GPa": 129, "percent_change_of_axes_for_1_percent_of_volume": {"a": 0.34, "b": 0.31, "c": 0.34}}, "ground_state": {"method": "r²SCAN", "program": "dft", "energy_above_hull_meV_per_atom": 0, "magnetic_order": "none"}, "notes_on_the_results": {"notes": ["A separate calculation of its harmonic spectrum, by frozen waves, found no imaginary mode at its own wavevectors."]}, "run_times": {"this_property": ["r²SCAN relaxation in a fixed cell, 7 runs (9 atoms, 375 k-points): from 9 s (2 steps) to 27 s (5 steps) on 16 vCPUs (AMD EPYC), summing to 1.9 min.", "r²SCAN DFPT Γ-point phonons with their ground state, 3 runs (9 atoms, 144 k-points): 37 to 38 s each on 16 vCPUs (Intel Xeon), summing to 1.9 min.", "Together these used 61 vCPU-minutes."]}}